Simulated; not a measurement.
{"material": "amorphous Ta₀.₉Si₀.₁O₂.₄₅ on Si", "family": "amorphous insulators on silicon, germanium and other cubic channels", "design": {"channel": "Si", "host": "Ta", "guest": "Si", "share": 0.1, "nitrogen": 0}, "what": "one periodic stack of amorphous Ta₀.₉Si₀.₁O₂.₄₅ and Si(001), with two interfaces", "formula": "Ta28O92Si91", "method": "A stack is periodic, with two abrupt interfaces on Si(001), and has no native oxide, interlayer, hydrogen or fixed charge. The insulator has just enough extra anions to take the electrons of the faces' cut bonds. The insulator was melted and quenched between the faces by the learned potential PET-MAD, with every mass set to 25 u, under restraints that keep the channel whole, its back bonds free of anions, the anions apart and the film unpolarised. Then r²SCAN relaxed it for up to about eight steps at one k-point, with the channel's inner planes held, and lined up the two sides by the potentials at their atoms. The insulator's edges are medians over 6 cells of the glass alone, which PET-MAD quenched and r²SCAN relaxed. They are from PBE0 with 1/ε∞ of exact exchange, in one snapshot of PET-MAD's zero-point and 300 K vibrations. The channel's edges are HSE06's at r²SCAN's lattice, with the valence edge raised as spin–orbit coupling raises r²SCAN's. The code is our DFT code, but for the channel's lattice and spin–orbit shift and the glass's ε∞, which are VASP's.", "check_against_measurements": {"summary": "This method failed its check, against internal photoemission from one group on 12 channels and photoemission from seven groups on silicon. Between channels, a change in the insulator's conduction edge over the channel's valence edge was 0.68 eV off (root mean square), where 0.5 was allowed and predicting no change gives 0.70. A change of insulator was 0.69 eV off for electrons, against 0.64, and 0.87 for holes, against 0.92. Without silica, both were about twice as far off as predicting no change. Against internal photoemission, the conduction edges of insulators other than silica lay 0.5 eV too low on silicon, on average, and 0.5 eV too high on germanium. Barriers for holes were 0.7 eV too high on average, and Al₂O₃'s and HfO₂'s on silicon 0.9 to 2.3 eV too high. Nine of the alloy channels weren't compared, SiGe among them. The channel's gap, which the barrier for electrons subtracts, is unchecked, as are the density, the permittivity and the bonds.", "properties": {}}, "caveats": ["The potential feels no long-range field, and it sets where the ions near the interface end up, and so the interface's dipole. Melting eight pairs again in r²SCAN moved their mean barriers by up to 0.7 eV, and the standard errors leave that out.", "A stack has a gap if r²SCAN gives it over 0.3 eV at its one k-point. The others are averaged in, and the mean is unsound if they are the majority.", "By our own rule, a cell is partly crystallised if its cations' strongest Bragg peak is over half a perfect crystal's. Glassy ones have 0.15 to 0.4 of it, and some lie between.", "The hybrid's gaps of these glasses can miss those of real films by about 2 eV either way. Silica's is 9.9 eV against a measured 8.9 (Afanas'ev and Stesmans, 2000)."], "against_photoemission": "This very pair wasn't compared. In the check's Ta₂O₅ on Si, the barrier for holes is 0.53 eV above one group's measured value. This design may miss by another amount.", "this_stack": {"electron_barrier_ev": 0.673, "hole_barrier_ev": 4.0, "r2scan_gap_at_one_k_point_ev": 0.776}, "mean_of_all_stacks": {"electron_barrier_ev": 0.642, "hole_barrier_ev": 4.029, "percent_with_a_gap": 90.0}, "partly_crystallised": false, "strongest_bragg_peak_of_the_cations": 0.314, "mean_atom_of_the_channel_faces": {"bonds_to_insulator_anions": 2.125, "bonds_to_insulator_cations": 0.0, "bonds_along_the_face": 0.0, "share_with_under_four_bonds": 0.0}, "largest_force_left_ev_angstrom": 0.072, "quench_ps": 13.8, "structure_from_learned_potential": {"lattice_angstrom": [[10.88, 0.0, 0.0], [0.0, 10.88, 0.0], [0.0, 0.0, 30.418]], "sites_fractional": [["Si", 0.0216, 0.0222, 0.4452], ["Si", 0.2192, 0.2317, 0.4426], ["Si", 0.006, 0.5055, 0.4666], ["Si", 0.2921, 0.802, 0.4443], ["Si", 0.4983, 0.9996, 0.4366], ["Si", 0.6978, 0.2033, 0.4535], ["Si", 0.5025, 0.5207, 0.4493], ["Si", 0.717, 0.7187, 0.4473], ["Si", 0.1076, 0.3798, 0.4036], ["Si", 0.368, 0.1302, 0.3988], ["Si", 0.1282, 0.8802, 0.4014], ["Si", 0.37, 0.6313, 0.4032], ["Si", 0.6136, 0.3667, 0.4086], ["Si", 0.863, 0.1237, 0.4065], ["Si", 0.6275, 0.8665, 0.399], ["Si", 0.8778, 0.6147, 0.4091], ["Si", 0.9912, 0.2485, 0.3592], ["Si", 0.2486, 0.0009, 0.3553], ["Si", 0.9974, 0.7454, 0.3608], ["Si", 0.2441, 0.4985, 0.3597], ["Si", 0.4984, 0.2531, 0.3574], ["Si", 0.752, 0.9977, 0.3577], ["Si", 0.4973, 0.7462, 0.3561], ["Si", 0.749, 0.4936, 0.3621], ["Si", 0.125, 0.125, 0.313], ["Si", 0.375, 0.375, 0.313], ["Si", 0.125, 0.625, 0.313], ["Si", 0.375, 0.875, 0.313], ["Si", 0.625, 0.125, 0.313], ["Si", 0.875, 0.375, 0.313], ["Si", 0.625, 0.625, 0.313], ["Si", 0.875, 0.875, 0.313], ["Si", 0.0, 0.0, 0.2683], ["Si", 0.25, 0.25, 0.2683], ["Si", 0.0, 0.5, 0.2683], ["Si", 0.25, 0.75, 0.2683], ["Si", 0.5, 0.0, 0.2683], ["Si", 0.75, 0.25, 0.2683], ["Si", 0.5, 0.5, 0.2683], ["Si", 0.75, 0.75, 0.2683], ["Si", 0.125, 0.375, 0.2235], ["Si", 0.375, 0.125, 0.2235], ["Si", 0.125, 0.875, 0.2235], ["Si", 0.375, 0.625, 0.2235], ["Si", 0.625, 0.375, 0.2235], ["Si", 0.875, 0.125, 0.2235], ["Si", 0.625, 0.875, 0.2235], ["Si", 0.875, 0.625, 0.2235], ["Si", 0.0, 0.25, 0.1788], ["Si", 0.25, 0.0, 0.1788], ["Si", 0.0, 0.75, 0.1788], ["Si", 0.25, 0.5, 0.1788], ["Si", 0.5, 0.25, 0.1788], ["Si", 0.75, 0.0, 0.1788], ["Si", 0.5, 0.75, 0.1788], ["Si", 0.75, 0.5, 0.1788], ["Si", 0.125, 0.125, 0.1341], ["Si", 0.375, 0.375, 0.1341], ["Si", 0.125, 0.625, 0.1341], ["Si", 0.375, 0.875, 0.1341], ["Si", 0.625, 0.125, 0.1341], ["Si", 0.875, 0.375, 0.1341], ["Si", 0.625, 0.625, 0.1341], ["Si", 0.875, 0.875, 0.1341], ["Si", 0.9967, 0.0016, 0.0906], ["Si", 0.2485, 0.2535, 0.0875], ["Si", 0.0025, 0.4989, 0.0898], ["Si", 0.2515, 0.7527, 0.0878], ["Si", 0.4968, 0.0042, 0.0878], ["Si", 0.7449, 0.2519, 0.0888], ["Si", 0.4925, 0.5076, 0.09], ["Si", 0.748, 0.7521, 0.0916], ["Si", 0.1193, 0.3786, 0.0414], ["Si", 0.3773, 0.1331, 0.0407], ["Si", 0.1257, 0.8822, 0.0458], ["Si", 0.3781, 0.6338, 0.0405], ["Si", 0.6169, 0.3837, 0.0471], ["Si", 0.8648, 0.1187, 0.0458], ["Si", 0.6222, 0.8725, 0.048], ["Si", 0.8809, 0.6316, 0.0493], ["Si", 0.0077, 0.2225, 0.0028], ["Si", 0.2244, 0.0278, 0.0007], ["Si", 0.9802, 0.7759, 0.0041], ["Si", 0.2609, 0.4933, 0.9974], ["Si", 0.4743, 0.2929, 0.9983], ["Si", 0.7623, 0.9684, 0.0015], ["Si", 0.5144, 0.6994, 0.982], ["Si", 0.7351, 0.5267, 0.0096], ["Ta", 0.2269, 0.301, 0.6318], ["O", 0.7414, 0.5002, 0.6491], ["O", 0.6676, 0.0017, 0.8634], ["O", 0.7264, 0.4556, 0.5645], ["O", 0.4771, 0.7686, 0.7634], ["O", 0.5863, 0.3605, 0.7552], ["O", 0.3611, 0.1251, 0.8043], ["O", 0.6794, 0.7493, 0.9043], ["O", 0.563, 0.2353, 0.8423], ["O", 0.3129, 0.2883, 0.8801], ["O", 0.2791, 0.9765, 0.7435], ["Ta", 0.1202, 0.7019, 0.5312], ["O", 0.3743, 0.36, 0.7887], ["O", 0.5688, 0.6557, 0.8348], ["Ta", 0.3259, 0.4314, 0.8388], ["O", 0.3748, 0.9414, 0.6241], ["Ta", 0.8525, 0.5528, 0.6053], ["O", 0.124, 0.1252, 0.4595], ["Ta", 0.8568, 0.3103, 0.5444], ["O", 0.7411, 0.2496, 0.5019], ["O", 0.4016, 0.8983, 0.4588], ["O", 0.9533, 0.002, 0.6182], ["O", 0.4855, 0.6134, 0.9381], ["Si", 0.0327, 0.4957, 0.8557], ["O", 0.6539, 0.7706, 0.6592], ["Ta", 0.0196, 0.0504, 0.6708], ["O", 0.9553, 0.1607, 0.547], ["O", 0.8239, 0.6976, 0.5733], ["O", 0.2319, 0.7662, 0.4923], ["O", 0.726, 0.4759, 0.8903], ["Ta", 0.5955, 0.5838, 0.89], ["O", 0.7706, 0.2512, 0.5964], ["Ta", 0.3462, 0.0116, 0.6864], ["O", 0.215, 0.5836, 0.5607], ["O", 0.335, 0.154, 0.6402], ["Ta", 0.6318, 0.3575, 0.6078], ["O", 0.0617, 0.8412, 0.5616], ["O", 0.0667, 0.4103, 0.7328], ["O", 0.5239, 0.5698, 0.7006], ["Ta", 0.9751, 0.2732, 0.7573], ["O", 0.7466, 0.7782, 0.4951], ["O", 0.953, 0.4351, 0.5789], ["O", 0.4876, 0.8996, 0.6919], ["Ta", 0.4413, 0.0923, 0.5889], ["O", 0.1509, 0.4317, 0.8342], ["O", 0.7219, 0.8803, 0.7443], ["Ta", 0.6636, 0.4466, 0.7113], ["O", 0.0693, 0.6178, 0.8819], ["O", 0.1022, 0.1712, 0.78], ["O", 0.2655, 0.9753, 0.9528], ["Ta", 0.4665, 0.2254, 0.8928], ["O", 0.4433, 0.0567, 0.902], ["Si", 0.1391, 0.6674, 0.9257], ["O", 0.8755, 0.8749, 0.9894], ["O", 0.5855, 0.9978, 0.6013], ["Ta", 0.2995, 0.9315, 0.8941], ["O", 0.5186, 0.2514, 0.5815], ["O", 0.1186, 0.1292, 0.9892], ["O", 0.4987, 0.485, 0.6117], ["Ta", 0.5284, 0.839, 0.6219], ["O", 0.6281, 0.12, 0.7779], ["O", 0.4298, 0.4931, 0.4974], ["O", 0.699, 0.9984, 0.9537], ["O", 0.7093, 0.6283, 0.7396], ["O", 0.9329, 0.1762, 0.711], ["O", 0.6181, 0.3222, 0.6706], ["Ta", 0.9034, 0.9015, 0.7711], ["O", 0.0971, 0.1953, 0.6484], ["O", 0.0656, 0.9197, 0.7908], ["O", 0.0373, 0.7197, 0.959], ["O", 0.7675, 0.2207, 0.8866], ["Ta", 0.2085, 0.0281, 0.7979], ["O", 0.4754, 0.4536, 0.8736], ["Ta", 0.0855, 0.5401, 0.6881], ["O", 0.5946, 0.0934, 0.4632], ["O", 0.3241, 0.608, 0.8264], ["O", 0.9443, 0.9364, 0.712], ["O", 0.5339, 0.2646, 0.9486], ["O", 0.9357, 0.3983, 0.4938], ["O", 0.2738, 0.2969, 0.4873], ["O", 0.2286, 0.7744, 0.9075], ["Ta", 0.7308, 0.141, 0.8294], ["O", 0.4279, 0.1489, 0.7176], ["Si", 0.7324, 0.7909, 0.5471], ["O", 0.5117, 0.8399, 0.9632], ["O", 0.1737, 0.9777, 0.672], ["Ta", 0.8712, 0.595, 0.7668], ["O", 0.3713, 0.0577, 0.5392], ["O", 0.4592, 0.8392, 0.8763], ["O", 0.4092, 0.7086, 0.6291], ["Ta", 0.2782, 0.4419, 0.5208], ["O", 0.9874, 0.6355, 0.5008], ["O", 0.9326, 0.252, 0.9578], ["O", 0.2114, 0.5558, 0.9508], ["O", 0.97, 0.6129, 0.6467], ["Ta", 0.611, 0.7798, 0.7205], ["Ta", 0.9502, 0.9859, 0.5538], ["O", 0.2956, 0.8732, 0.8234], ["O", 0.3619, 0.3865, 0.9846], ["Ta", 0.4052, 0.5537, 0.6569], ["Ta", 0.6094, 0.9025, 0.9111], ["O", 0.8604, 0.7472, 0.797], ["O", 0.7911, 0.9285, 0.5554], ["O", 0.8475, 0.0232, 0.8076], ["O", 0.597, 0.7755, 0.5678], ["O", 0.261, 0.3393, 0.573], ["O", 0.1096, 0.4263, 0.6436], ["O", 0.1602, 0.5116, 0.4824], ["O", 0.9962, 0.6484, 0.7322], ["O", 0.9766, 0.9631, 0.4919], ["O", 0.7921, 0.4452, 0.9698], ["O", 0.6138, 0.6153, 0.4608], ["Ta", 0.835, 0.3489, 0.9194], ["Ta", 0.4202, 0.748, 0.82], ["O", 0.828, 0.4314, 0.737], ["O", 0.9321, 0.5149, 0.8173], ["O", 0.1938, 0.0368, 0.8646], ["O", 0.8512, 0.257, 0.8008], ["O", 0.6522, 0.6438, 0.9927], ["Ta", 0.4818, 0.2121, 0.771], ["O", 0.2403, 0.6071, 0.6853], ["O", 0.3351, 0.3903, 0.6677], ["O", 0.9751, 0.4007, 0.8905]]}, "structure_after_r2scan": {"lattice_angstrom": [[10.88, 0.0, 0.0], [0.0, 10.88, 0.0], [0.0, 0.0, 30.418]], "sites_fractional": [["Si", 0.027, 0.0199, 0.4437], ["Si", 0.2249, 0.2284, 0.4405], ["Si", 0.017, 0.5006, 0.4616], ["Si", 0.2995, 0.8018, 0.4421], ["Si", 0.5047, 0.0, 0.436], ["Si", 0.706, 0.2014, 0.4521], ["Si", 0.5114, 0.5207, 0.4468], ["Si", 0.725, 0.7175, 0.4452], ["Si", 0.1145, 0.3787, 0.4031], ["Si", 0.3738, 0.1285, 0.3982], ["Si", 0.1327, 0.8783, 0.4005], ["Si", 0.3751, 0.6303, 0.4021], ["Si", 0.6199, 0.365, 0.408], ["Si", 0.8675, 0.1217, 0.4057], ["Si", 0.6327, 0.8667, 0.399], ["Si", 0.8832, 0.6128, 0.4085], ["Si", 0.9935, 0.2492, 0.3588], ["Si", 0.2508, 0.0019, 0.3548], ["Si", 0.9992, 0.7454, 0.3601], ["Si", 0.2468, 0.4996, 0.3587], ["Si", 0.5009, 0.2539, 0.3569], ["Si", 0.7534, 0.9985, 0.3569], ["Si", 0.5006, 0.7485, 0.3558], ["Si", 0.7513, 0.4946, 0.3613], ["Si", 0.125, 0.125, 0.313], ["Si", 0.375, 0.375, 0.313], ["Si", 0.125, 0.625, 0.313], ["Si", 0.375, 0.875, 0.313], ["Si", 0.625, 0.125, 0.313], ["Si", 0.875, 0.375, 0.313], ["Si", 0.625, 0.625, 0.313], ["Si", 0.875, 0.875, 0.313], ["Si", 0.0, 0.0, 0.2683], ["Si", 0.25, 0.25, 0.2683], ["Si", 0.0, 0.5, 0.2683], ["Si", 0.25, 0.75, 0.2683], ["Si", 0.5, 0.0, 0.2683], ["Si", 0.75, 0.25, 0.2683], ["Si", 0.5, 0.5, 0.2683], ["Si", 0.75, 0.75, 0.2683], ["Si", 0.125, 0.375, 0.2235], ["Si", 0.375, 0.125, 0.2235], ["Si", 0.125, 0.875, 0.2235], ["Si", 0.375, 0.625, 0.2235], ["Si", 0.625, 0.375, 0.2235], ["Si", 0.875, 0.125, 0.2235], ["Si", 0.625, 0.875, 0.2235], ["Si", 0.875, 0.625, 0.2235], ["Si", 0.0, 0.25, 0.1788], ["Si", 0.25, 0.0, 0.1788], ["Si", 0.0, 0.75, 0.1788], ["Si", 0.25, 0.5, 0.1788], ["Si", 0.5, 0.25, 0.1788], ["Si", 0.75, 0.0, 0.1788], ["Si", 0.5, 0.75, 0.1788], ["Si", 0.75, 0.5, 0.1788], ["Si", 0.125, 0.125, 0.1341], ["Si", 0.375, 0.375, 0.1341], ["Si", 0.125, 0.625, 0.1341], ["Si", 0.375, 0.875, 0.1341], ["Si", 0.625, 0.125, 0.1341], ["Si", 0.875, 0.375, 0.1341], ["Si", 0.625, 0.625, 0.1341], ["Si", 0.875, 0.875, 0.1341], ["Si", 0.9976, 0.0001, 0.0907], ["Si", 0.2497, 0.2532, 0.0888], ["Si", 0.002, 0.4991, 0.0896], ["Si", 0.2543, 0.7485, 0.088], ["Si", 0.505, 0.9955, 0.0871], ["Si", 0.7463, 0.2513, 0.0891], ["Si", 0.4926, 0.5081, 0.0898], ["Si", 0.7477, 0.7527, 0.0906], ["Si", 0.1204, 0.3761, 0.0423], ["Si", 0.3848, 0.133, 0.0446], ["Si", 0.1287, 0.8783, 0.0467], ["Si", 0.3777, 0.6301, 0.0385], ["Si", 0.6198, 0.3851, 0.0477], ["Si", 0.8651, 0.1175, 0.0456], ["Si", 0.6184, 0.8561, 0.041], ["Si", 0.8808, 0.6325, 0.0486], ["Si", 0.0123, 0.2195, 0.0047], ["Si", 0.2307, 0.0314, 0.0069], ["Si", 0.987, 0.7722, 0.0035], ["Si", 0.2658, 0.4827, 0.9986], ["Si", 0.4802, 0.2884, 0.0005], ["Si", 0.7704, 0.9617, 0.0022], ["Si", 0.5198, 0.714, 0.9834], ["Si", 0.739, 0.5238, 0.0081], ["Ta", 0.2426, 0.2882, 0.6275], ["O", 0.7684, 0.4874, 0.6472], ["O", 0.7004, 0.9983, 0.86], ["O", 0.7549, 0.4453, 0.563], ["O", 0.5176, 0.746, 0.7642], ["O", 0.6028, 0.359, 0.7537], ["O", 0.4012, 0.0934, 0.802], ["O", 0.6877, 0.7502, 0.9047], ["O", 0.5894, 0.225, 0.8413], ["O", 0.336, 0.2539, 0.8789], ["O", 0.2995, 0.9722, 0.7397], ["Ta", 0.1332, 0.6901, 0.5277], ["O", 0.3925, 0.338, 0.7918], ["O", 0.5819, 0.6283, 0.8412], ["Ta", 0.3434, 0.4115, 0.8423], ["O", 0.3997, 0.9355, 0.6223], ["Ta", 0.88, 0.5409, 0.6037], ["O", 0.1278, 0.1244, 0.4579], ["Ta", 0.8793, 0.3022, 0.5411], ["O", 0.758, 0.2423, 0.5005], ["O", 0.4071, 0.8989, 0.4578], ["O", 0.9679, 0.9825, 0.6174], ["O", 0.4726, 0.6266, 0.9373], ["Si", 0.0539, 0.4964, 0.8587], ["O", 0.6784, 0.7648, 0.6571], ["Ta", 0.0465, 0.0365, 0.6672], ["O", 0.974, 0.1516, 0.5456], ["O", 0.8468, 0.6851, 0.5714], ["O", 0.2434, 0.7621, 0.4903], ["O", 0.7262, 0.4654, 0.9002], ["Ta", 0.6052, 0.5867, 0.8998], ["O", 0.7927, 0.2405, 0.5949], ["Ta", 0.3721, 0.0045, 0.6851], ["O", 0.2303, 0.5768, 0.5592], ["O", 0.3554, 0.1475, 0.6389], ["Ta", 0.6603, 0.3475, 0.6077], ["O", 0.078, 0.832, 0.558], ["O", 0.0979, 0.4063, 0.7396], ["O", 0.5463, 0.5608, 0.6965], ["Ta", 0.0287, 0.2565, 0.7617], ["O", 0.7629, 0.7703, 0.4933], ["O", 0.9804, 0.4214, 0.5782], ["O", 0.5085, 0.888, 0.6905], ["Ta", 0.4638, 0.0856, 0.5875], ["O", 0.167, 0.413, 0.842], ["O", 0.7461, 0.8787, 0.7417], ["Ta", 0.6847, 0.4409, 0.7103], ["O", 0.0997, 0.6231, 0.8802], ["O", 0.1488, 0.1577, 0.7864], ["O", 0.2818, 0.9877, 0.9587], ["Ta", 0.4959, 0.2256, 0.894], ["O", 0.4859, 0.0492, 0.9043], ["Si", 0.1542, 0.6601, 0.9282], ["O", 0.8845, 0.8717, 0.9874], ["O", 0.6076, 0.9882, 0.598], ["Ta", 0.3441, 0.9126, 0.9093], ["O", 0.5405, 0.2449, 0.5827], ["O", 0.1245, 0.1273, 0.9922], ["O", 0.5302, 0.4814, 0.6078], ["Ta", 0.5518, 0.8301, 0.6201], ["O", 0.6634, 0.1258, 0.7748], ["O", 0.4428, 0.4883, 0.4951], ["O", 0.7126, 0.9932, 0.9527], ["O", 0.7353, 0.6236, 0.7364], ["O", 0.9956, 0.1684, 0.7118], ["O", 0.6444, 0.3126, 0.67], ["Ta", 0.9281, 0.8939, 0.7692], ["O", 0.1158, 0.1709, 0.6343], ["O", 0.0877, 0.9148, 0.7905], ["O", 0.0458, 0.7137, 0.9586], ["O", 0.7925, 0.2219, 0.884], ["Ta", 0.2466, 0.9955, 0.7998], ["O", 0.4848, 0.4275, 0.8813], ["Ta", 0.1104, 0.5288, 0.6893], ["O", 0.601, 0.094, 0.4626], ["O", 0.3467, 0.5827, 0.827], ["O", 0.9695, 0.9262, 0.7102], ["O", 0.5489, 0.2556, 0.9529], ["O", 0.9534, 0.3919, 0.492], ["O", 0.2799, 0.2934, 0.4852], ["O", 0.2558, 0.7649, 0.9172], ["Ta", 0.7616, 0.1422, 0.8272], ["O", 0.4553, 0.14, 0.7167], ["Si", 0.7541, 0.7786, 0.5454], ["O", 0.4965, 0.8478, 0.9522], ["O", 0.2002, 0.9667, 0.668], ["Ta", 0.8965, 0.5839, 0.7661], ["O", 0.3932, 0.0593, 0.5374], ["O", 0.4771, 0.839, 0.8673], ["O", 0.4304, 0.7019, 0.6255], ["Ta", 0.2908, 0.4391, 0.5178], ["O", 0.9976, 0.6288, 0.4976], ["O", 0.9477, 0.2414, 0.9568], ["O", 0.2125, 0.5396, 0.9517], ["O", 0.0, 0.5967, 0.6456], ["Ta", 0.6389, 0.7728, 0.7192], ["Ta", 0.9675, 0.9753, 0.5525], ["O", 0.3085, 0.8291, 0.8061], ["O", 0.367, 0.3776, 0.9841], ["Ta", 0.4304, 0.5443, 0.6517], ["Ta", 0.6285, 0.9121, 0.9069], ["O", 0.8808, 0.7405, 0.794], ["O", 0.8093, 0.9167, 0.5545], ["O", 0.8723, 0.019, 0.8043], ["O", 0.619, 0.7631, 0.5666], ["O", 0.2724, 0.3353, 0.5703], ["O", 0.1217, 0.3946, 0.652], ["O", 0.1749, 0.5143, 0.4807], ["O", 0.0218, 0.6396, 0.732], ["O", 0.9837, 0.9571, 0.49], ["O", 0.8159, 0.4313, 0.9763], ["O", 0.6195, 0.6172, 0.4593], ["Ta", 0.85, 0.3471, 0.9222], ["Ta", 0.4416, 0.7264, 0.8186], ["O", 0.8481, 0.4291, 0.7356], ["O", 0.9596, 0.5136, 0.8181], ["O", 0.2543, 0.99, 0.865], ["O", 0.891, 0.251, 0.8003], ["O", 0.6539, 0.6224, 0.9791], ["Ta", 0.5066, 0.2015, 0.7714], ["O", 0.2631, 0.5938, 0.6821], ["O", 0.3582, 0.3831, 0.66], ["O", 0.9836, 0.4217, 0.8965]]}, "definitions": "The barrier for holes is the channel's valence edge less the insulator's, and that for electrons is the insulator's conduction edge less the channel's. By our own rule, the glass's valence edge passes over one filled level for every 20 anions, which in oxides usually puts it 0.2 to 0.7 eV under the highest, and with nitrogen can put it further. Its conduction edge passes over up to as many empty levels that are spread over fewer than ten atoms.", "run_times": ["r²SCAN and HSE06 on the channel's crystal in our DFT code (8 atoms): 26 s on 16 vCPUs (Intel Xeon).", "melt, quench and vibrations of the glass with PET-MAD, 6 runs (100 atoms): 1,555 to 1,980 s each on 4 vCPUs (AMD EPYC).", "r²SCAN relaxation of the glass in our DFT code, 6 runs (100 atoms): 198 to 371 s each on 16 vCPUs (AMD EPYC, Intel Xeon).", "levels of the glass in our DFT code, once with HSE06 and twice with dielectric-dependent PBE0, 6 runs (100 atoms): 230 to 503 s each on 16 vCPUs (AMD EPYC, Intel Xeon).", "melt and quench of the insulator on the channel with PET-MAD, 10 runs (211 atoms): 516 to 1,146 s each on 16 vCPUs (AMD EPYC, Intel Xeon).", "r²SCAN relaxation of the stack in our DFT code, 10 runs (211 atoms): 129 to 373 s each on 16 vCPUs (AMD EPYC, Intel Xeon)."]}